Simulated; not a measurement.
{"formula": "KHgCrCl6", "space_group": "P-31c", "property": "effective masses", "method": {"name": "r²SCAN+U+rVV10 without spin–orbit coupling or phonons, as the bare bands' conductivity masses, averaged over each edge's carriers at 300 K", "program": "The DFT code and BoltzTraP2 26.3.1"}, "notes": ["A carrier's mass is the harmonic mean over directions.", "The distance to the next band is the least at one k-point, among the states within 0.1 eV of the edge.", "The masses are averaged over magnetic domains.", "Spin–orbit coupling on its heavy atoms can change the masses markedly.", "The moments are held in their order, which a real crystal may have lost at 300 K. Another order, even of nearly the same energy, can halve or double a heavy mass.", "Values are capped at 50 mₑ. A heavier mass is only rough, and the interpolation's noise can make it far too light.", "These masses can depend strongly on the U, and with the same U two codes differed by a quarter in one of our tests. Real carriers in such a crystal may hop as small polarons, which are left out.", "The remaining notes are on the crystal's structure and ground state.", "In our tests on five chlorides and bromides, the gap in r²SCAN with a U was up to 1.5 eV too narrow.", "r²SCAN+U+rVV10 can choose the wrong magnetic order, or give one to a crystal that really has none."], "caution": "Some of these results are doubtful; see the notes after them.", "values": {"electron_mass_mₑ": "over 50", "electron_masses_by_direction_mₑ": {"in the ab plane": 48, "along c": "over 50"}, "electron_density_of_states_mass_mₑ": 18, "effective_density_of_conduction_states_at_300_K_per_cm3": 1.9e+21, "distance_to_the_next_conduction_band_of_its_spin_eV": 0.0, "hole_mass_mₑ": 23, "hole_masses_by_direction_mₑ": {"in the ab plane": 16, "along c": "over 50"}, "hole_density_of_states_mass_mₑ": 15, "effective_density_of_valence_states_at_300_K_per_cm3": 1.5e+21, "distance_to_the_next_valence_band_of_its_spin_eV": 0.0}, "structure": {"cell": {"a": 6.596, "c": 13.007}, "sites": [["K", "2b", 0, 0, 0], ["Hg", "2c", "1/3", "2/3", 0.25], ["Cr", "2d", "2/3", "1/3", 0.25], ["Cl", "12i", 0.0358, 0.3861, 0.6431]], "relaxed_in": "r²SCAN+U+rVV10 (U = 1 eV on Cr)", "starting_structure": "a calculated one from the Alexandria database"}, "ground_state": {"method": "r²SCAN+U+rVV10", "program": "dft", "energy_above_hull_meV_per_atom": 35, "magnetic_order": "antiferromagnetic"}, "notes_on_the_results": {"notes": ["Electrons: 48.0 mₑ in the ab plane and 65 along c, with a harmonic mean of 53. Their density-of-states mass, with all bands and valleys, is 17.9 mₑ. At the edge's own wavevector, the next band of its spin lies 0.04 eV higher. Among the states within 0.1 eV of the edge, that vertical distance falls to zero.", "Holes: 16.5 mₑ in the ab plane and 100 along c, with a harmonic mean of 22.8. Their density-of-states mass, with all bands and valleys, is 15.1 mₑ. At the edge's own wavevector, the next band of its spin lies 0.04 eV lower. Among the states within 0.1 eV of the edge, that vertical distance falls to zero.", "The magnetic cell is twice as large as the crystal's primitive cell. That folds the bands, so the next band can be the same one, brought from another wavevector."], "on_the_method": {"known_error": "We have no test on magnets or on bands as narrow as its electrons' and holes', whose masses depend strongly on the functional and the U, and whose real carriers often hop as small polarons."}}, "run_times": {"this_property": ["r²SCAN+U+rVV10 single point with band energies, 8 runs (36 atoms, 54 k-points, spin-polarised): from 48 s (bands at 2 k-points) to 8.3 min (bands at 160 k-points) on 16 vCPUs (Intel Xeon), summing to 35 min.", "BoltzTraP2, band interpolation and Boltzmann transport (36 atoms, 40 bands, 193 irreducible k-points): 6 s on 4 vCPUs (AMD EPYC).", "Together these used 9.3 vCPU-hours."]}}